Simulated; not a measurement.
{"formula": "Mg2CdZnSe4", "space_group": "I-42m", "property": "point defect", "of": {"defect": "Li on Zn's site"}, "method": {"name": "DD-RSH-CAM supercell at one k-point, with the atoms held where r²SCAN+rVV10 left them after a search in PBEsol, and corrected for its size", "program": "VASP 6.6.1, with our DFT code for the band gap and the permittivities, and pydefect 0.10.1 for the correction", "known_error": "Four deep acceptors' levels were 0.4 to 1.2 eV deeper than measured."}, "notes": ["Charges from +1 to −1 were calculated, in a supercell of 48 atoms whose images lie 11.0 Å apart. There, at one mean-value k-point, away from Γ, VASP relaxed nine defect structures with PBEsol, and then, with r²SCAN+rVV10, the best at each charge that the defect held. A relaxation stops, often at its first step in the second functional, once it is predicted to gain under 4 meV more in the first or 8 meV in the second, and that gain is counted. One that runs out of steps may have up to 50 meV left. The size correction (after Kumagai and Oba) uses a static permittivity of 7.9 to 8.1 by axis.", "This Li has no valence electron left to give once the defect's charge is −1, so at +1 the further holes are on the host's atoms. Only the nearest neighbours are listed, so longer bonds may be left out.", "The remaining notes are on the crystal's structure and ground state.", "The gap in r²SCAN+rVV10 is typically 20 to 30% too narrow, by our tests."], "caution": "Some of these results are doubtful; see the notes after them.", "values": {"host_band_gap_eV": 3.45, "stable_charges": [1, -1], "transition_levels": [{"charges": "+1/-1", "above_valence_band_eV": 0.86, "below_conduction_band_eV": 2.59}]}, "structure": {"cell": {"a": 5.918, "c": 11.706}, "sites": [["Mg", "4d", 0, 0.5, 0.25], ["Cd", "2a", 0, 0, 0], ["Zn", "2b", 0, 0, 0.5], ["Se", "8i", 0.2359, 0.2359, 0.3755]], "relaxed_in": "r²SCAN+rVV10", "starting_structure": "a calculated one from the Alexandria database"}, "ground_state": {"method": "r²SCAN+rVV10", "program": "our DFT code", "energy_above_hull_meV_per_atom": 20, "magnetic_order": "none"}, "notes_on_the_results": {"notes": ["VASP then ran DD-RSH-CAM on three of the defect's structures and on the perfect cell, with the atoms held. Those are the states that were stable in r²SCAN or might become so, and the hybrid hasn't tested any other charge. The valence-band top is the perfect cell's highest level, moved by r²SCAN's step from its k-point to the true top, and the gap of 3.5 eV is DD-RSH-CAM's by our DFT code. DD-RSH-CAM's share of exact exchange falls from 100% at short range to 19% at long range, which is the inverse of the crystal's electronic permittivity, and is half way between at 0.4 Å.", "As the Fermi level rises through the gap, the defect's charge goes from +1 to −1. (+1/−1) lies 0.86 eV above the valence-band top and 2.59 eV below the conduction-band bottom. It takes more than one electron at once (negative U), and there the charge 0 lies 0.24 eV higher.", "Counting from the valence-band top, the study from r²SCAN+rVV10's energies, in HSE06's gap of 2.7 eV, has (+1/0) unsettled at 0.03 eV; (0/−1) at 0.61 eV. That puts (0/−1) 2.10 eV below HSE06's conduction-band bottom. That study's energy at a charge of 0 isn't plain r²SCAN's, whose self-interaction tends to spread a carrier. The trapped hole's energy is taken from its orbital, as calculated in the same structure without that carrier.", "At a charge of −1, it has 4 Se at 2.49 Å, where Zn had 4 Se at 2.45 Å. At a charge of +1, it has 4 Se at 2.39 to 2.54 Å, where Zn had 4 Se at 2.45 Å, and lies 0.5 Å off the site, and 2 Se atoms have moved 0.8 Å off their sites, and two Se have formed a bond of 2.43 Å.", "At a charge of +1, DD-RSH-CAM leaves a force of 0.7 eV/Å, net of any in the perfect cell, on an atom, so that state might gain up to some tenths of an eV by relaxing. With self-interaction taken out, the study in r²SCAN traps a hole 0.61 eV from the valence-band top, at a charge of 0. Methods can differ by half an eV or more on such a carrier, even on one structure."]}, "run_times": {"this_property": ["Our DFT code, r²SCAN DFPT permittivity and Born charges with their ground state (8 atoms, 75 k-points, further k-points of its own for the field's response): 45 s on 4 vCPUs (AMD EPYC).", "Our DFT code, RPA@r²SCAN dielectric matrix at one q-point with its ground state (8 atoms, 4 k-points, 855 empty bands, 150 eV screening cutoff): 15 s on 16 vCPUs (AMD EPYC).", "Our DFT code, DD-RSH-CAM single point (8 atoms, 75 k-points): 25 s on 16 vCPUs (AMD EPYC 9R45).", "Our DFT code, r²SCAN single point, 2 runs (8 atoms): 6 s (75 k-points) and 11 s (200 k-points) on 4 vCPUs.", "Our DFT code, r²SCAN single point with band energies, 3 runs (8 atoms): from 5 s (75 k-points, bands at 3 k-points) to 17 s (75 k-points, bands at 49 k-points) on 4 vCPUs, summing to 30 s.", "Our DFT code, HSE06 single point (8 atoms, 75 k-points): 55 s on 16 vCPUs (AMD EPYC).", "Our DFT code, r²SCAN DFPT Γ-point phonons, permittivity and Born charges with their ground state (8 atoms, 75 k-points, further k-points of its own for the field's response): 23 s on 16 vCPUs (AMD EPYC).", "pydefect, finite-size charge corrections, 14 runs: 2 to 4 s each on 4 vCPUs (AMD EPYC), summing to 32 s.", "Its runs, timed or not, include those on the perfect crystal, and the semilocal search for the defect's structures."]}}